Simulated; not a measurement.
{"formula": "Ta4Nb3Au2", "space_group": "C2/m", "property": "optical response and colour of a metal", "method": {"name": "r²SCAN", "program": "dft", "known_error": "In our tests on 21 metals, its reflectance near 633 nm missed the measured one by 4 percentage points in the median, but by 19 to 28 in copper, TiN and AuAl₂, and in an earlier test by 38 in VN."}, "notes": ["The spectrum is that of independent particles, without local fields or spin–orbit coupling. The free electrons' damping isn't calculated, but taken as 0.1 eV. The transitions between bands are smeared by 0.1 eV, and their lifetimes, which would smooth peaks and dips, are left out.", "A reflectance is a flat surface's at normal incidence, and the colour is that of its mirror reflection in daylight. They and ε are means over polarisations. The film is free-standing and has that mean ε, and the sunlight is AM1.5G. The sphere is far smaller than the wavelength, and a value for a range is a mean over photon energy.", "r²SCAN puts the filled d bands of Au too high, so any transitions from them begin too low, in a true metal by some tenths of an eV.", "The lowest plasmon is taken as the first energy at which ε₁ rises through zero with an ε₂ under 2, or under 5 if that zero is sharp. The strongest peak of energy loss can lie far higher. Over 8 eV ε₁ often grazes zero, so the plasmon can be many eV wide, and another zero could have counted. Its energy hasn't been tested against measurement."], "structure": {"cell": {"a": 10.1, "b": 3.479, "c": 9.545, "beta": 107.11}, "sites": [["Ta", "4i", 0.0059, 0, 0.6658], ["Ta", "4i", 0.3376, 0, 0.1054], ["Nb", "2a", 0, 0, 0], ["Nb", "4i", 0.3365, 0, 0.4488], ["Au", "4i", 0.3284, 0, 0.7718]], "relaxed_in": "r²SCAN", "starting_structure": "a calculated one from the Alexandria database"}, "values": {"unscreened_plasma_energy_of_free_electrons_eV": 3.41, "least_unscreened_plasma_energy_over_polarisations_eV": 3.06, "polarisation_of_plasmon_and_onset": "in the direction in which the crystal conducts best", "lowest_plasmon_eV": 16.23, "interband_onset_eV": null, "reflectance_percent": {"450 nm": 55, "550 nm": 59, "633 nm": 62, "650 nm": 62}, "permittivity_at_633_nm": {"ε1": -5.0, "ε2": 26}, "interband_ε2": {"0.5 eV": 144, "0.75 eV": 84, "1 eV": 55, "1.25 eV": 37, "1.5 eV": 32, "2 eV": 25, "3 eV": 16, "5 eV": 12}, "plasmonic_quality_−ε1/ε2_at_633_nm": 0.2, "colour_CIELAB": {"L*": 81, "a*": 1, "b*": 4, "C*": 4}, "sunlight_absorbed_by_an_opaque_piece_percent": 35, "daylight_through_a_10_nm_film_percent": 19, "width_of_hyperbolic_range_eV": 0.0, "absorption_of_a_small_sphere_in_water_um2_per_um3": {"400 to 700 nm": 13, "700 to 1350 nm": 3.9}, "mean_interband_ε2_from_800_to_2500_nm": 63}, "ground_state": {"method": "r²SCAN", "program": "dft", "energy_above_hull_meV_per_atom": 91, "magnetic_order": "none"}, "notes_on_the_results": {"notes": ["The free electrons' plasma energy is 3.41 eV (3.9 along b, 3.2 at 40° from a and 3.1 at 23° from c). The plasmon is given for light polarised in the direction in which the crystal conducts best. That polarisation's ε₁ first rises through zero at 3.44 eV, but with an ε₂ of 13 that is too damped to count as a plasmon. The lowest zero that is sharp, or has little loss, is the plasmon at 16.23 eV.", "For light polarised in the direction in which the crystal conducts best, the ε₂ of the transitions between bands is already over 1 at 0.3 eV, the lowest energy that is looked at, so no onset is given. A clear window, in which it stays under 1 just above the plasmon, is looked for only where the plasmon lies under 5 eV.", "At 633 nm, depending on the polarisation, the reflectance runs from 59 to 66%, a contrast of 6 points by the unrounded values.", "The absorption of a small sphere of it in water has no strong, clear peak between 0.5 and 5 eV, but rises to 45 μm² per μm³ by 5 eV. The sphere's plasmon needs ε₁ near −3.5 and a small ε₂.", "From 3.32 eV to 4.32 eV, ε₁ is negative for one polarisation and positive for another, and that is the widest of several such stretches. But to count as hyperbolic it has to be larger in size than ε₂ in both, and no such range is 0.05 eV wide. Within that stretch it comes nearest at 4.02 eV, where ε is −1.0 + 16i at 15° from a and 1.2 + 17i along b."]}, "run_times": {"this_property": ["r²SCAN single point with independent-particle optics (9 atoms, 480 k-points, 240-point k-mesh for the optics, 149 bands, k·p interpolation between the k-points): 74 s on 16 vCPUs (Intel Xeon)."]}}